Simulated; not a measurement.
{"formula": "Li3TlTiS4", "space_group": "P-43m", "property": "point defect", "of": {"defect": "Al on Ti's site"}, "method": {"name": "r²SCAN+rVV10 supercell at one k-point, searched from several starting structures in PBEsol, corrected for its size, and set against HSE06's band edges", "program": "VASP 6.6.1, with our DFT code for the band edges and the permittivity, and pydefect 0.10.1 for the correction", "known_error": "Twenty-four acceptors' levels were 0.26 eV from measured ones on average, and mostly too deep, and localised holes were up to 0.8 eV too deep; formation energies were 0.5 eV off for Schottky and Frenkel pairs, nearly all in halides, and a like calculation of neutral oxygen vacancies was 0.8 eV off."}, "notes": ["Charges from +3 to −1 were calculated, in a supercell of 54 atoms whose images lie 10.5 Å apart. There, at one mean-value k-point, away from Γ, VASP relaxed 17 defect structures with PBEsol, and then, with r²SCAN+rVV10, the best at each charge that the defect held. A relaxation stops, often at its first step in the second functional, once it is predicted to gain under 4 meV more in the first or 8 meV in the second, and that gain is counted. One that runs out of steps may have up to 50 meV left. The size correction (after Kumagai and Oba) uses a static permittivity of 7.6.", "The remaining notes are on the crystal's structure and ground state.", "The gap in r²SCAN+rVV10 is typically 20 to 30% too narrow, by our tests."], "caution": "Some of these results are doubtful; see the notes after them.", "values": {"host_band_gap_eV": 3.6, "stable_charges": [1, 0, -1], "further_charges_may_be_stable": true, "transition_levels": [{"charges": "+1/0", "above_valence_band_eV": null, "below_conduction_band_eV": null}, {"charges": "0/-1", "above_valence_band_eV": 1.25, "below_conduction_band_eV": 2.36, "kind": "hole localised at the defect"}], "formation_energy_with_fermi_level_at_valence_band_top_eV": {"+1": 0.16, "0": 0.84, "-1": 2.08}, "formation_energy_with_fermi_level_in_mid_gap_eV": 0.28, "growth_for_these_energies": {"favours_the_defect": "most", "chemical_potentials_from_elements_at_0_K_eV": {"Al": -3.49, "Ti": -4.7}, "in_equilibrium_with": ["the phases into which the crystal would decompose, in its place", "solid Li₂S from the Materials Project", "solid Li₂TiS₃ from Alexandria", "solid Tl₄TiS₄ from the Materials Project", "solid Li₅AlS₄ (structure by analogy)", "solid LiTlS₂ (structure by analogy)"]}, "unpaired_electrons": {"+1": 0, "0": 1, "-1": 0}, "capture_of_a_carrier": {"charge_before": 0, "captures": "electron", "zero_phonon_line_eV": 2.36, "relaxation_energy_eV": 0.79, "mean_phonon_energy_meV": 34, "huang_rhys_factor": 23.5, "classical_barrier_to_nonradiative_capture_eV": 0.77, "emission_peak_if_radiative_eV": 1.57, "emission_width_at_300_K_eV": 0.51}}, "structure": {"cell": {"a": 6.075}, "sites": [["Li", "3c", 0, 0.5, 0.5], ["Tl", "1a", 0, 0, 0], ["Ti", "1b", 0.5, 0.5, 0.5], ["S", "4e", 0.2869, 0.2869, 0.2869]], "relaxed_in": "r²SCAN+rVV10", "starting_structure": "a calculated one, made by putting other elements into a structure from the Materials Project or the Crystallography Open Database and relaxing it with the learned potential PET-OMat"}, "ground_state": {"method": "r²SCAN+rVV10", "program": "our DFT code", "energy_above_hull_meV_per_atom": 75, "magnetic_order": "none"}, "notes_on_the_results": {"notes": ["Aligned by the mean electrostatic potential, HSE06's valence-band top lies 0.31 eV below r²SCAN+rVV10's, and its conduction-band bottom 0.39 eV above r²SCAN+rVV10's, whose gap is 2.91 eV with the supercell's settings. These values leave out spin–orbit coupling, which narrows the ground state's gap by 0.07 eV. Unless it is said below, a deep level stays put while those edges move, so its depth changes by that edge's shift.", "The level (+1/0) isn't settled, since if the localised hole comes out too deep, it comes out too near the valence band. The crossing (+1/−1) doesn't depend on that, and lies 0.96 eV above the valence-band top. At the level (0/−1) the hole is localised on a pair of S that were 3.64 Å apart. Its energy is taken from the orbital that it empties, in the distorted cell with that orbital filled, since r²SCAN would spread it out, and moves with the valence-band top from r²SCAN to HSE06.", "At a charge of −1, it has 4 S at 2.23 Å, where Ti had 4 S at 2.24 Å. At a charge of +1, it has 4 S at 2.15 to 2.28 Å, where Ti had 4 S at 2.24 Å, and lies 0.4 Å off the site, and 2 S atoms have moved 1.0 to 1.1 Å off their sites, and two S have formed a bond of 2.18 Å. At a charge of 0 the defect has the localised hole. It is shared by two S, which close from 3.64 to 3.19 Å and hold 37% of its orbital each.", "These energies put the crystal 75 meV per atom above its competing phases of other formulas, so it is taken as level with them, which narrows the chemical potentials' range or fixes them.", "At a charge of 0 the defect can capture an electron from the conduction-band bottom, which frees 2.36 eV. The atoms then move, by 5.1 amu^½ Å in mass-weighted distance, and give 0.79 eV to phonons, so the emission peaks at 1.57 eV. Of that relaxation, 0.17 eV is the correction for the cell's size, mostly for the ions' polarisation beyond it. The motion and its forces are only those within the cell. By the forces that set off that motion, the phonons' mean energy is 34 meV, and so the Huang–Rhys factor is 24. That makes the band 0.38 eV wide at half its height in the cold, and 0.51 eV at 300 K. The two states' parabolas cross 0.77 eV up, which is the classical barrier to capture without light. Any error in HSE06's gap passes into these energies. Stiff modes rule the phonons' mean energy, so the Huang–Rhys factor is a lower bound. In our tests in GaN, this method's emission peaks were 0.15 to 0.9 eV too low.", "These further numbers aren't settled. A state at a charge of +3 isn't counted, since this method can't put a further, loosely held hole on the same footing as the trapped first one. If it is counted, then by r²SCAN+rVV10's own states, at +3, +2, +1, 0 and −1, without the trapped one, (+3/+1) lies 0.31 eV above the valence-band top.", "By this method a hole also traps itself in the perfect crystal, by 0.55 eV, so no more than the rest of its depth binds it to the defect.", "These numbers aren't settled, and are only for information. Counted from the valence-band top, the runs put the level (+1/0) at 0.67 eV.", "With the Fermi level less than 1.52 eV below the conduction-band bottom its energy is below zero, so it would form until it had pushed the Fermi level back. No growth is in equilibrium with so unstable a crystal. Its own atoms' chemical potentials are on average 0.08 eV higher than those that are used, and one element's may be many times that, which would shift the formation energies, but not the levels.", "The charge 0 is stable by only 0.29 eV, which is within this method's error, so it may not be stable at all. This Al has no valence electron left to give once the defect's charge is −1, so at +1 the further holes are on the host's atoms. Only the nearest neighbours are listed, so longer bonds may be left out. In such a compound of Tl, HSE06's gap may be too wide as well as too narrow, and the levels' depths err with it. The edges' error also passes into the formation energies of charged states, and of those with a shallow or localised carrier."]}, "run_times": {"this_property": ["Our DFT code, r²SCAN single point, 2 runs (9 atoms): 7 s (256 k-points) and 8 s (54 k-points) on 4 vCPUs (AMD EPYC).", "Our DFT code, r²SCAN single point with band energies, 3 runs (9 atoms): from 8 s (54 k-points, bands at 19 k-points) to 8 s (5×5×5 k-mesh, bands at 4 k-points) on 4 vCPUs, summing to 24 s.", "Our DFT code, HSE06 single point with band energies, 2 runs (9 atoms, 54 k-points): 23 s (bands at 2 k-points) and 30 s (bands at 1 k-point) on 16 vCPUs (Intel Xeon).", "Our DFT code, r²SCAN DFPT Γ-point phonons, permittivity and Born charges with their ground state (9 atoms, 5×5×5 k-mesh, further k-points of its own for the field's response): 20 s on 16 vCPUs (Intel Xeon).", "pydefect, finite-size charge corrections, 24 runs: 2 to 3 s each on 4 vCPUs (AMD EPYC), summing to 56 s.", "Its runs, timed or not, include those on the perfect crystal, and any on an element, but not those behind its hull of competing phases."]}}